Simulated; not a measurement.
{"material": "amorphous LiTaO₃", "nominal_atomic_percent": {"Li": 20.0, "O": 60.0, "Ta": 20.0}, "how_its_cells_were_made": "The learned potential PET-MAD-S 1.6 cooled 6 melts of about 100 atoms (starting temperature 4300 to 4500 K) at 120 K/ps, with its pressure corrected to DFT's, to 45% of their starting temperature, and then to 300 K in a few ps. VASP, in r²SCAN+rVV10 without spin, then relaxed each glass's atoms and volume at 0 K. Springs kept the hot anions from pairing. So fast a quench leaves more disorder than a real glass has, and the composition may really crystallise or unmix.", "cell": "Number 5 of 6. One cell's values scatter about the glass's.", "atoms_in_the_cell": {"Li": 20, "O": 60, "Ta": 20}, "structure": {"method": "A learned potential's quench, last relaxed in r²SCAN+rVV10 by our DFT code.", "cubic_cell_side_angstrom": 10.642, "positions_angstrom": {"Li": [[1.11, 9.45, 6.13], [0.86, 6.52, 4.63], [6.31, 10.37, 7.46], [5.68, 1.99, 8.95], [4.87, 5.16, 10.04], [8.36, 5.47, 9.62], [0.36, 7.66, 2.31], [0.6, 10.2, 8.84], [6.66, 7.09, 4.76], [2.82, 0.59, 9.42], [2.59, 0.18, 3.52], [7.08, 6.82, 1.74], [7.77, 3.65, 7.96], [9.32, 8.11, 10.52], [0.19, 2.47, 3.18], [3.73, 8.05, 8.49], [4.66, 0.3, 1.8], [2.54, 5.26, 3.13], [9.37, 5.05, 5.81], [2.88, 9.17, 0.44]], "O": [[0.14, 2.15, 5.29], [10.08, 9.35, 1.96], [2.62, 7.19, 7.0], [0.04, 8.02, 5.34], [2.58, 7.59, 9.9], [9.59, 10.04, 10.0], [3.88, 5.2, 8.35], [8.23, 5.75, 0.8], [3.18, 4.94, 0.54], [2.83, 7.0, 4.33], [1.39, 3.34, 7.63], [1.18, 0.99, 2.46], [4.54, 10.0, 0.03], [10.64, 6.82, 0.57], [8.41, 3.19, 6.2], [3.41, 9.36, 2.38], [9.85, 10.18, 6.47], [9.36, 3.98, 9.01], [3.99, 2.04, 1.9], [8.06, 0.92, 5.11], [2.11, 2.32, 10.07], [6.74, 5.32, 8.13], [2.23, 6.93, 1.92], [5.13, 8.1, 4.15], [9.07, 0.92, 2.14], [2.87, 1.68, 5.52], [1.72, 3.69, 3.73], [5.26, 7.58, 1.23], [7.77, 1.19, 7.73], [5.43, 0.86, 5.8], [7.6, 8.64, 1.1], [0.83, 5.14, 5.98], [10.19, 1.82, 10.6], [6.67, 2.57, 3.64], [8.44, 7.3, 9.02], [4.93, 3.21, 10.04], [5.67, 7.79, 9.05], [1.98, 10.42, 7.63], [4.54, 9.2, 7.05], [6.41, 3.81, 1.55], [5.7, 4.08, 5.18], [10.19, 1.56, 8.22], [2.88, 9.6, 5.18], [6.71, 0.37, 2.1], [10.3, 6.0, 3.13], [4.39, 5.47, 2.89], [3.31, 4.4, 6.13], [1.15, 5.33, 9.05], [1.55, 10.28, 10.58], [8.12, 8.85, 4.03], [5.94, 3.05, 7.33], [7.05, 10.25, 9.59], [5.41, 6.64, 6.35], [0.52, 4.28, 0.55], [4.3, 1.0, 8.28], [7.43, 8.96, 6.94], [7.55, 2.0, 10.59], [8.35, 6.78, 6.18], [7.11, 5.86, 3.43], [9.04, 3.42, 2.29]], "Ta": [[0.37, 3.26, 9.33], [3.85, 8.03, 5.61], [0.27, 0.32, 1.05], [1.76, 6.25, 0.15], [7.53, 2.26, 1.86], [8.62, 0.88, 9.45], [8.23, 9.83, 2.41], [5.99, 8.96, 10.5], [9.0, 8.59, 5.7], [1.79, 3.2, 5.47], [3.5, 3.05, 0.47], [9.75, 5.14, 1.61], [5.92, 4.53, 3.25], [3.56, 0.28, 6.78], [6.63, 2.22, 5.6], [9.39, 1.46, 6.38], [2.09, 5.41, 7.4], [5.17, 4.77, 7.0], [7.15, 7.25, 7.79], [3.94, 7.64, 2.64]]}}, "density": {"method": "The volume that VASP's r²SCAN+rVV10 gave after the learned potential's quench.", "known_error": "It was 4% from the measured density (root mean square) in 45 oxide glasses and dense films.", "g_per_cm3": 6.5}, "thermal_conductivity": {"method": "Calculated by the harmonic theory of Allen and Feldman, in r²SCAN+rVV10 without spin, by our plane-wave PAW DFT code. That relaxed the cell's atoms again at its volume, to 0.003 eV/Å, and found its force constants by perturbation theory, at 500 eV and Γ. They were interpolated to 4×4×4 wavevectors, with the long-ranged forces of the Born charges. A mode's diffusivity sums its couplings to the others by the heat flux, and we gave that sum's delta function a Gaussian's standard deviation of 1.2 meV, which is four spacings of the lower half of the modes. The modes have Bose–Einstein statistics, and the structure is frozen at every temperature. Anharmonicity, the long free paths of sound waves, any electrons' heat and a film's interfaces are left out.", "known_error": "It usually reads low, and it failed its check on films. For about 55 bulk oxide glasses at room temperature, it gave a median 0.8 of the measured value, and 0.65 to 1.1 for eight in ten. About a quarter of those were measured as diffusivities, which we multiplied by our own heat capacities. For 19 oxide and nitride films the median was 0.8 too, but that range was 0.5 to 1.6, and it predicted the changes between one laboratory's films no better than assuming none. In–Zn and In–Ga–Zn oxides read 0.45 to 0.75, and no oxide of Hf or Zr could be checked. Other temperatures are nearly unchecked, and the cold values can be much lower still, as Si₃N₄'s was at 100 K.", "at_300_k_w_per_m_k": 0.724, "along_x_y_and_z_at_300_k_w_per_m_k": [0.757, 0.721, 0.695], "by_temperature_w_per_m_k": {"100 K": 0.343, "150 K": 0.486, "200 K": 0.592, "250 K": 0.668, "300 K": 0.724, "400 K": 0.796, "500 K": 0.837, "600 K": 0.862}}, "dielectric_response": {"method": "Perturbation theory in r²SCAN+rVV10 by our DFT code, on a shifted 2×2×2 mesh, with the ions' part from the harmonic modes at Γ. One soft mode can dominate that part in a cell.", "known_error": "These weren't themselves checked against measurements. In 356 oxide cells both constants were a median 2% above those of a method in VASP, whose static constant erred by about 25% against measured oxides. That one was 1.6 to 1.8 times too high for five of nine films with much La or Zr, and only 0.4 to 0.6 of the four highest measured constants, those of Nb₂O₅, SrTa₂O₆, LaLuO₃ and a bismuth borate.", "electronic_dielectric_constant": 3.7, "static_dielectric_constant": 13.7, "mean_born_charges_e": {"Li": 1.17, "O": -2.15, "Ta": 5.29}}, "run_times": ["r²SCAN+rVV10 relaxation, perturbation theory with a field and Allen–Feldman sums in our DFT code (100 atoms): 604 s on 16 vCPUs (AMD EPYC)."]}